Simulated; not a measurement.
{"formula": "SrPbO3", "space_group": "Pnma", "property": "refractive index and optical absorption", "method": {"name": "r²SCAN by independent particles, moved to HSE06's gap, without excitons, local fields, phonons or spin–orbit coupling", "program": "dft", "known_error": "In our tests on 54 crystals with direct gaps over 1.2 eV, it missed the refractive index measured below the gap by 3% on average, while Abbe numbers were about a quarter too high, and absorption near the edge was often only half the measured."}, "notes": ["If p, d or f levels of Pb form a band edge, spin–orbit coupling mixes them, which can brighten a weak or forbidden transition, though not one that parity forbids, and can shrink the spread between polarisations.", "The onsets share the error of HSE06's gap. In our tests on 150 semiconductors to which it gave 1 to 4 eV, HSE06 missed the measured gap by 0.3 eV on average, and was up to about 1 eV too narrow in ionic ones."], "caution": "The crystal's structure or ground state is in some doubt; see the notes after the results.", "values": {"refractive_index_at_long_wavelengths": 2.34, "electronic_permittivity": 5.49, "refractive_index_at_589_nm": 2.75, "refractive_index_at_589_nm_by_polarisation": {"along a": 2.73, "along b": 2.69, "along c": 2.82}, "birefringence_at_long_wavelengths": 0.005, "birefringence_at_589_nm": 0.127, "abbe_number": null, "onset_of_direct_absorption_at_1_per_μm_eV": 1.85, "onset_above_band_gap_eV": 0.47, "onset_of_direct_absorption_at_10_per_μm_eV": 2.21, "direct_absorption_at_589_nm_per_μm": 8.5, "efficiency_of_an_ideal_solar_cell_0.5_μm_thick_by_direct_absorption_percent": 18.4}, "structure": {"cell": {"a": 6.013, "b": 8.355, "c": 5.876}, "sites": [["Sr", "4c", 0.0491, 0.25, 0.4875], ["Pb", "4a", 0, 0, 0], ["O", "4c", 0.4639, 0.25, 0.597], ["O", "8d", 0.2045, 0.5511, 0.7016]], "relaxed_in": "r²SCAN", "starting_structure": "a measured one from the Crystallography Open Database"}, "ground_state": {"method": "r²SCAN", "program": "dft", "energy_above_hull_meV_per_atom": 0, "magnetic_order": "none"}, "notes_on_the_results": {"notes": ["Every transition is moved up by 0.38 eV, which makes the least direct gap 1.38 eV, as in HSE06. That is also its band gap.", "The transition across r²SCAN's least direct gap, at Γ, is forbidden or nearly so: its Kane energy 2|p|²/m is under 0.01 eV. The first transition at that point whose mean Kane energy is 1 eV or more lies 0.50 eV higher.", "Direct absorption that is under 1 per μm, but can still matter in a thick piece, begins at the least direct gap of 1.38 eV.", "Some polarisation reaches 1 per μm at 1.83 eV, and at 1.93 eV all of them do, a spread of 0.10 eV. By axis, it is first reached at 1.87 eV along a, 1.83 eV along b and 1.93 eV along c.", "Up to 8 eV, the mean ε₂, smoothed, has a peak of 3.5 at 4.6 eV.", "Light of 589 nm lies above the direct gap, so the index there is the real part of a complex one, which we haven't tested and which can change fast with the wavelength. The mean index doesn't rise from 656 nm to 486, where it is 2.83 and 2.58, so it has no Abbe number.", "Sunlight (AM1.5G) offers 33.7 mA/cm² above the band gap of 1.38 eV, of which a film 500 nm thick on a mirror, with no reflection at its front, absorbs 18.7. With only the radiative loss of a perfect absorber with that gap, a film's efficiency would be 18.4%.", "The remaining notes are on the crystal's structure and ground state.", "Learned potentials relaxed some other structures of this formula and put them higher, and DFT didn't calculate them, so one may still be lower.", "At its size, the gap in r²SCAN is typically 20 to 40% too narrow, by our tests, and can be under half the real one."]}, "run_times": {"this_property": ["HSE06 single point with band energies (20 atoms, 64 k-points, bands at 2 k-points): 32 s on 16 vCPUs (AMD EPYC).", "r²SCAN single point with independent-particle optics, 2 runs (20 atoms, 72 k-points): 28 s (1 k-point for the optics, 47 empty bands) and 14 min (83 empty bands) on 4 vCPUs (Intel Xeon).", "Together these used 65 vCPU-minutes."]}}